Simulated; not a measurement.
{"formula": "HoTmAg2Te4", "space_group": "Cmm2", "property": "relaxed structure and formation energy", "method": {"name": "r²SCAN+rVV10", "program": "our DFT code"}, "notes": ["A learned potential took the relaxation's first steps, and DFT finished it. No distortion of lower symmetry was looked for, except any that an order of spins or orbitals brings, so the crystal may be unstable against one.", "The values with spin–orbit coupling rest on a further run, with no atom moved. All the others leave it out. In our tests on six compounds, our DFT code and VASP differed by 0.01 eV per atom on average in the coupling's effect on the formation energy.", "The hull is built from a list of measured and predicted phases of these elements, in the same method. Most of those were relaxed by a learned potential and then loosely by DFT, which in a few left the potential's cell as it was.", "A label such as Te1 counts that element's sites, in the structure's order.", "Our list of phases has no other structure of this formula, so none was compared.", "Ho and Tm are calculated as trivalent, with their 4f electrons held in the core, so those moments and levels are left out. Their PAW files are pslibrary's, regenerated with an added f projector that was set by agreement with VASP.", "Holding 4f in the core leaves false steps in formation energy from one lanthanide to the next. The energy above the hull mostly cancels these steps. A frozen 4f shell overstates the lanthanides' contraction. In our r²SCAN tests against measured cells, insulators' volumes were typically 2% too large with Pr or Nd and 1 to 2% too small with Dy to Tm, against 0.5% too large with Y, La or Lu. Tm's empty 4f level may really lie below the conduction band, and narrow the gap.", "r²SCAN+rVV10 puts Cu's and Ag's filled d levels too high, so such a compound's gap is typically 0.6 to 1.1 eV too narrow, and can close.", "Its values with spin–orbit coupling are our DFT code's without it, plus the changes that VASP finds in r²SCAN, since our DFT code can't add it with our PAW files that hold 4f electrons in the core."], "values": {"formation_energy_eV_per_atom": -1.061, "energy_above_hull_meV_per_atom": 0, "band_gap_eV": 1.04, "gap_is_direct": false, "least_direct_gap_eV": 1.08, "density_g_per_cm3": 7.71, "volume_Å3_per_atom": 28.55, "magnetic_order_without_4f_moments": "none", "formation_energy_with_spin_orbit_eV_per_atom": -1.047, "band_gap_with_spin_orbit_eV": 0.98, "least_direct_gap_with_spin_orbit_eV": 1.01, "dimensions_of_bonding": 3, "is_polar": true, "nearest_neighbours_Å": {"Ag–Te": 2.87, "Tm–Te": 2.99, "Ho–Te": 3.01}, "neighbours": {"Ag": "4 Te at 2.87 Å, 2 Ho at 3.64 Å and 2 Tm at 3.64 Å [AgTe₄ tetrahedron, angles 102 to 125°]", "Ho": "6 Te (2 at 3.01, 2 at 3.02 and 2 at 3.11 Å) and 4 Ag at 3.64 Å [HoTe₆ octahedron, angles 82 to 97°]", "Tm": "6 Te (2 at 2.99, 2 at 3.01 and 2 at 3.09 Å) [TmTe₆ octahedron, angles 81 to 98°]", "Te1": "2 Ag at 2.87 Å, 2 Tm at 3.01 and 3.09 Å and 1 Ho at 3.01 Å", "Te2": "2 Ag at 2.87 Å, 1 Tm at 2.99 Å and 2 Ho at 3.02 and 3.11 Å"}, "lowest_mixture_of_other_formulas": [{"formula": "HoAgTe2", "space_group": "P-42_1m", "share_of_atoms": 0.5, "formation_energy_eV_per_atom": -1.07, "structure_is_from": "the Materials Project"}, {"formula": "Tm2Te3", "space_group": "Fddd", "share_of_atoms": 0.312, "formation_energy_eV_per_atom": -1.635, "structure_is_from": "the Materials Project"}, {"formula": "Ag2Te", "space_group": "P2_1/c", "share_of_atoms": 0.188, "formation_energy_eV_per_atom": -0.081, "structure_is_from": "the Materials Project"}], "energy_above_that_mixture_meV_per_atom": 0}, "structure": {"cell": {"a": 9.976, "b": 9.983, "c": 4.587}, "sites": [["Ag", "4c", 0.25, 0.25, 0], ["Ho", "2a", 0, 0, 0.1952], ["Tm", "2b", 0, 0.5, 0.8013], ["Te", "4d", 0.2986, 0, 0.2887], ["Te", "4e", 0, 0.2038, 0.7081]], "relaxed_in": "r²SCAN+rVV10", "before_relaxation": {"source": "a calculated one from the Open Quantum Materials Database", "space_group": "Cmm2", "cell": {"a": 10.001, "b": 10.031, "c": 4.689}, "sites": [["Ag", "4c", 0.25, 0.25, 0], ["Ho", "2a", 0, 0, 0.195], ["Tm", "2b", 0, 0.5, 0.8038], ["Te", "4d", 0.2999, 0, 0.2894], ["Te", "4e", 0, 0.2025, 0.7088]]}}, "notes_on_the_results": {"notes": ["Through its 4 Te, Ag shares edges with 2 Ho and 2 Tm, and corners with 4 Ag (Ag–Te–Ag 121°), 2 Ho and 2 Tm. Through its 6 Te, Ho shares edges with 4 Ag and 2 Ho, and corners with 4 Ag and 8 Tm. Through its 6 Te, Tm shares edges with 4 Ag and 2 Tm, and corners with 4 Ag and 8 Ho.", "The formation energy is relative to fcc Ag, hcp Ho (taken without spin, though weak 5d moments would lower that metal by about 20 meV per atom in r²SCAN with 4f frozen), hcp Tm (taken without spin, though weak 5d moments would lower that metal by about 25 meV per atom in r²SCAN with 4f frozen) and trigonal Te.", "No moments survive from a start with parallel spins.", "The band gap is indirect, from Γ to a point near k = (0, 0, 0.06). At their nearest, the two edges' k-points lie 0.08 Å⁻¹ apart. The least direct gap lies at a point near k = (0, 0, 0.03). Here k is in the reciprocal axes of the conventional cell.", "In VASP's r²SCAN, the gap with spin–orbit coupling is 1.00 eV, against 1.07 eV without it."], "on_the_method": {"known_error": "On compounds with a large volume per atom in our tests, it missed measured formation enthalpies by 0.06 eV per atom and volumes by 1.7% on average. Its competing phases and elements may have used any of our builds. Put on one zero, their energies agreed within 0.13 meV per atom in nine of ten, but about one magnetic run in fifty ended in another state."}}, "run_times": {"relaxation_and_ground_state": ["The learned potential PET-OMat, first guess at the structure, which DFT may not use (8 atoms): 8 s on 4 vCPUs (AMD EPYC).", "Our DFT code, r²SCAN+rVV10 single point, 2 runs (8 atoms): 26 s (48 k-points, spin-polarised) and 88 s (160 k-points) on 4 vCPUs (Intel Xeon).", "Our DFT code, r²SCAN+rVV10 relaxation (8 atoms, 48 k-points, 6 steps): 31 s on 4 vCPUs (Intel Xeon).", "Our DFT code, r²SCAN+rVV10 single point with band energies, 5 runs (8 atoms, 48 k-points): from 20 s (bands at 11 k-points) to 78 s (bands at 7 k-points) on 4 vCPUs (Intel Xeon), summing to 2.9 min."]}}